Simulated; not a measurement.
{"formula": "Na2ErYS4", "space_group": "P2/m", "property": "refractive index and optical absorption", "method": {"name": "r²SCAN by independent particles, moved to HSE06's gap, without excitons, local fields, phonons or spin–orbit coupling", "program": "our DFT code", "known_error": "We have no test with 4f electrons held in the core, and in our tests on 54 other crystals with direct gaps over 1.2 eV, it missed the refractive index measured below the gap by 3% on average."}, "notes": ["The 4f electrons of Er are held in the core, so every transition from or to them is missing, and the real crystal can absorb light below these onsets.", "The onsets share the error of HSE06's gap. In our tests on six semiconductors with 4f electrons in the core, HSE06's gap was narrower than the measured one, mostly an edge of absorption, by 0.35 eV on average and by up to 0.6.", "The remaining notes are on the crystal's structure and ground state.", "Er is calculated as trivalent, with its 4f electrons held in the core, so their moment and levels are left out. Its PAW file is pslibrary's, regenerated with an added f projector that was set by agreement with VASP.", "The gap in r²SCAN is usually too narrow, but the 4f levels that are left out, above all Pr's and Tb's, can really lie inside a wide gap, and make the real one narrower still."], "structure": {"cell": {"a": 6.848, "b": 3.953, "c": 6.997, "beta": 109.03}, "sites": [["Na", "1a", 0, 0, 0], ["Na", "1e", 0.5, 0.5, 0], ["Er", "1f", 0, 0.5, 0.5], ["Y", "1g", 0.5, 0, 0.5], ["S", "2m", 0.2399, 0, 0.7268], ["S", "2n", 0.255, 0.5, 0.2721]], "relaxed_in": "r²SCAN", "starting_structure": "a calculated one from the Alexandria database"}, "values": {"refractive_index_at_long_wavelengths": 2.2, "electronic_permittivity": 4.86, "refractive_index_at_589_nm": 2.31, "refractive_index_at_589_nm_by_polarisation": {"perpendicular to the ab plane": 2.22, "along b": 2.35, "along a": 2.35}, "birefringence_at_long_wavelengths": 0.108, "birefringence_at_589_nm": 0.133, "abbe_number": 16, "onset_of_direct_absorption_at_1_per_μm_eV": 4.09, "onset_above_band_gap_eV": 0.84, "onset_of_direct_absorption_at_10_per_μm_eV": 4.14, "direct_absorption_at_589_nm_per_μm": 0, "efficiency_of_an_ideal_solar_cell_0.5_μm_thick_by_direct_absorption_percent": 0.0}, "ground_state": {"method": "r²SCAN", "program": "our DFT code", "energy_above_hull_meV_per_atom": 0, "magnetic_order_without_4f_moments": "none"}, "notes_on_the_results": {"notes": ["Every transition is moved up by 0.55 eV, which makes the least direct gap 3.26 eV, as in HSE06. That is also its band gap, to within 0.02 eV.", "The transition across r²SCAN's least direct gap, at Γ, is forbidden or nearly so: its Kane energy 2|p|²/m is under 0.01 eV. The first transition at that point whose mean Kane energy is 1 eV or more lies 0.87 eV higher.", "Direct absorption that is under 1 per μm, but can still matter in a thick piece, begins at the least direct gap of 3.26 eV.", "The polarisations' onsets lie close together: their spread, from where one reaches 1 per μm to where all do, is 0.02 eV.", "Up to 10 eV, the mean ε₂, smoothed by 0.1 eV, has peaks of 9.0 at 4.7 eV and 9.1 at 7.3 eV."]}, "run_times": {"this_property": ["Our DFT code, HSE06 single point with band energies (8 atoms, 54 k-points, bands at 5 k-points): 69 s on 16 vCPUs (Intel Xeon).", "Our DFT code, r²SCAN single point with independent-particle optics (8 atoms, 96 k-points, 24-point k-mesh for the optics, 77 bands, k·p interpolation between the k-points): 36 s on 4 vCPUs (Intel Xeon).", "Our DFT code, r²SCAN single point with independent-particle optics (8 atoms, 96 k-points, 1 k-point for the optics, 26 empty bands): 8 s on 4 vCPUs (AMD EPYC).", "Together these used 21 vCPU-minutes."]}}